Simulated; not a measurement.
{"formula": "NiMn15O32", "space_group": "R-3m", "property": "electric field gradients and quadrupole couplings", "method": {"name": "r²SCAN+U (U = 2.4 eV on Ni and 1.7 eV on Mn)", "program": "our DFT code", "known_error": "In our tests on 74 crystals, none a known magnet or with a U, 83 quadrupole couplings lay typically 10% from the measured ones, but small ones can be far off, and in four salts with nearly degenerate d orbitals Fe's Mössbauer splittings were mostly 1.6 to 3 times too large."}, "notes": ["The gradients are for atoms at rest. Vzz is the tensor's principal value of largest size. A coupling is the size of eQVzz/h, for the isotope's tabulated quadrupole moment Q (Stone, IAEA, INDC(NDS)-0833, 2021). A site's number counts its element's sites in the structure's order.", "The gradient at Ni is less sure than the known error says. In our repeats of gradients over 0.3 × 10²¹ V/m² that passed our other checks, our DFT code's and VASP's sizes differed by over a quarter at 17 of 48 sites of Ni and 12 of 44 of Ir, against 4% of all others.", "The gradients are those of the magnetic state, whose order, uneven filling of the orbitals or slight distortion can give a site a gradient or an asymmetry that the structure's symmetry forbids. Where it makes a site's atoms differ, the largest is given. An NQR line leaves out the hyperfine field of that order, which would split it.", "The remaining notes are on the crystal's structure and ground state.", "In our tests on oxides, the gap in r²SCAN with a U missed measured ones by 0.5 eV on average, and was about as often too wide as too narrow.", "r²SCAN+U can choose the wrong magnetic order, or give one to a crystal that really has none."], "caution": "Some of these results are doubtful; see the notes after them.", "values": {"sites": {"Ni": {"Vzz_1e21_V_per_m2": 2.08, "asymmetry": 0.0, "isotope": "61Ni", "quadrupole_coupling_size_MHz": 8.15, "highest_NQR_line_MHz": 4.08}, "Mn1": {"Vzz_1e21_V_per_m2": -2.67, "asymmetry": 0.17, "Vzz_axis": "along c", "isotope": "55Mn", "quadrupole_coupling_size_MHz": 21.3, "highest_NQR_line_MHz": 6.36}, "Mn2": {"Vzz_1e21_V_per_m2": -2.67, "asymmetry": 0.06, "Vzz_axis": "at 49° to its shortest bond (to O)", "isotope": "55Mn", "quadrupole_coupling_size_MHz": 21.3, "highest_NQR_line_MHz": 6.38}, "Mn3": {"Vzz_1e21_V_per_m2": -2.82, "asymmetry": 0.23, "Vzz_axis": "at 48° to its shortest bond (to O)", "isotope": "55Mn", "quadrupole_coupling_size_MHz": 22.5, "highest_NQR_line_MHz": 6.68}, "O1": {"Vzz_1e21_V_per_m2": -3.87, "asymmetry": 0.0, "isotope": "17O", "quadrupole_coupling_size_MHz": 2.4, "highest_NQR_line_MHz": 0.719}, "O2": {"Vzz_1e21_V_per_m2": 5.49, "asymmetry": 0.88, "isotope": "17O", "quadrupole_coupling_size_MHz": 3.4, "highest_NQR_line_MHz": 0.917}, "O3": {"Vzz_1e21_V_per_m2": -3.74, "asymmetry": 0.01, "isotope": "17O", "quadrupole_coupling_size_MHz": 2.31, "highest_NQR_line_MHz": 0.694}, "O4": {"Vzz_1e21_V_per_m2": -3.84, "asymmetry": 0.01, "isotope": "17O", "quadrupole_coupling_size_MHz": 2.38, "highest_NQR_line_MHz": 0.713}, "O5": {"Vzz_1e21_V_per_m2": -3.78, "asymmetry": 0.05, "isotope": "17O", "quadrupole_coupling_size_MHz": 2.34, "highest_NQR_line_MHz": 0.702}}}, "structure": {"cell": {"a": 11.412, "c": 13.901}, "sites": [["Ni", "3a", 0, 0, 0], ["Mn", "9e", 0.5, 0, 0], ["Mn", "18g", 0.2499, 0, 0.5], ["Mn", "18h", 0.0833, 0.9167, 0.1651], ["O", "6c", 0, 0, 0.2345], ["O", "18h", 0.0732, 0.9268, 0.9142], ["O", "18h", 0.0928, 0.9072, 0.4213], ["O", "18h", 0.167, 0.833, 0.0968], ["O", "36i", 0.0191, 0.2592, 0.2447]], "relaxed_in": "r²SCAN+U (U = 2.4 eV on Ni and 1.7 eV on Mn)", "starting_structure": "a calculated one from the Materials Project"}, "ground_state": {"method": "r²SCAN+U", "program": "our DFT code", "energy_above_hull_meV_per_atom": 81, "magnetic_order": "ferromagnetic"}, "notes_on_the_results": {"notes": ["By Löwdin's projections, Mn1's d orbitals hold 4.97 electrons, and dxy + dx²−y² − (dxz + dyz)/2 − dz² is −0.02, with z along the axis of Vzz; Mn2's d orbitals hold 4.98 electrons, and dxy + dx²−y² − (dxz + dyz)/2 − dz² is −0.02, with z along the axis of Vzz; Mn3's d orbitals hold 4.97 electrons, and dxy + dx²−y² − (dxz + dyz)/2 − dz² is −0.01, with z along the axis of Vzz. These counts move charge from anions to cations, so they compare only between sites with like neighbours, and to about 0.03 electron. A positive imbalance makes Vzz more positive, but uneven p orbitals, which aren't counted, often outweigh it.", "Where the asymmetry is near 1, Vzz's sign and axis say little."]}, "run_times": {"this_property": ["Our DFT code, r²SCAN+U single point with electric field gradients (48 atoms, 100 k-points, spin-polarised): 2.0 min on 16 vCPUs (Intel Xeon).", "Our DFT code, r²SCAN+U single point (48 atoms, 100 k-points, spin-polarised): 3.5 min on 16 vCPUs (Intel Xeon).", "Together these used 89 vCPU-minutes."]}}